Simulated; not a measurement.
{"formula": "Ca3RhAu2", "space_group": "Pnma", "property": "plasma frequency and Fermi velocity", "method": {"name": "r²SCAN", "program": "The DFT code and BoltzTraP2 26.3.1", "known_error": "In our tests on 28 metals, its plasma frequencies missed the measured ones by 13% in the median and were mostly too high, most of all in the magnets Fe and FeSn, at 1.7 and 2.6 times the measured."}, "notes": ["BoltzTraP2 interpolated the bands from 1116 irreducible k-points. The sums over the Fermi surface are at 300 K, without spin–orbit coupling. The plasma frequency is Drude's, unscreened. All electrons are taken to have one mean free path λ, which isn't calculated. Correlations that make electrons heavier are left out."], "values": {"plasma_frequency_eV": 2.34, "rms_fermi_velocity_1e5_m_per_s": 3.17, "resistivity_times_mean_free_path_1e-16_ohm_m2": 32.5, "lowest_plasma_frequency_eV": 2.2, "highest_plasma_frequency_eV": 2.55, "resistivity_times_mean_free_path_along_best_axis_1e-16_ohm_m2": 29.5, "resistivity_times_mean_free_path_along_worst_axis_1e-16_ohm_m2": 36.3}, "structure": {"cell": {"a": 11.842, "b": 4.317, "c": 11.608}, "sites": [["Ca", "4c", 0.0439, 0.25, 0.1272], ["Ca", "4c", 0.2315, 0.25, 0.7905], ["Ca", "4c", 0.3842, 0.25, 0.0517], ["Rh", "4c", 0.128, 0.25, 0.3725], ["Au", "4c", 0.3115, 0.25, 0.5031], ["Au", "4c", 0.4961, 0.25, 0.8076]], "relaxed_in": "r²SCAN", "starting_structure": "a calculated one from the Alexandria database"}, "ground_state": {"method": "r²SCAN", "program": "dft", "energy_above_hull_meV_per_atom": 38, "magnetic_order": "none"}, "notes_on_the_results": {"notes": ["The plasma frequency is 2.55 eV along a, 2.25 along b and 2.20 along c, with a root mean square of 2.34. On their own k-mesh, these sums have 0.52 states per eV and atom at the Fermi level.", "The resistivity times λ is 29.5 × 10⁻¹⁶ Ω m² along a, 32.4 along b and 36.3 along c, with a harmonic mean of 32.5."]}, "run_times": {"this_property": ["r²SCAN single point with band energies, 10 runs (24 atoms, 84 k-points): from 24 s (bands at 32 k-points) to 2.5 min (bands at 320 k-points) on 16 vCPUs (Intel Xeon), summing to 18 min.", "BoltzTraP2, band interpolation and Boltzmann transport, 5 runs (24 atoms, 10 bands): from 3 s (32 irreducible k-points) to 12 s (1,116 irreducible k-points) on 4 vCPUs (AMD EPYC), summing to 28 s.", "Together these used 4.8 vCPU-hours."]}}